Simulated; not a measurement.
{"material": "amorphous Al₀.₇Ta₀.₃O₁.₈ on monolayer MoTe₂", "family": "amorphous insulators on monolayer channels", "design": {"channel": "MoTe2", "host": "Al", "guest": "Ta", "share": 0.3, "nitrogen": 0}, "what": "one cell of amorphous Al₀.₇Ta₀.₃O₁.₈", "formula": "Al28Ta12O72", "method": "Quenched from the melt with the learned potential PET-MAD, which also gave the vibrations, and relaxed with its cell in r²SCAN (our DFT code). The gap with vibrations is from one snapshot, so its difference from the gap at rest is noisy. A gap is at Γ. It passes over one filled level for every 20 anions, and up to as many empty ones that are spread over fewer than ten atoms. The number of empty levels that are passed over is 3 in r²SCAN, 1 in HSE06, and in dielectric-dependent PBE0 1 at rest and 4 in the snapshot. So those four gaps may not all end on the same level. With 1 empty level passed over in each, and the same filled ones, the gaps would be 4.34, 5.53, 7.19 and 6.74 eV. Our DFT code is version 0.2.0, and VASP is version 6.6.1, in our patched build r10. PET-MAD gives forces in two ways, as the gradient of its energy and by a quicker direct prediction, which needn't agree with it. This cell was quenched with the gradient, and the glasses in the method's own check against measurements with the direct forces. The optical permittivity is from r²SCAN in VASP.", "check_against_measurements": {"summary": "This method failed its check, against 20 barriers for holes by photoemission on MoS₂ and WS₂ of one or more layers. A change of insulator was 1.31 eV off (root mean square), where 0.5 was allowed and predicting no change gives 1.28. The values were 1.0 eV off, and the worst, one each of TiO₂ and ZnO, 2.5 eV. Three changes of channel on silica were 0.95 eV off, against 0.57. Six conduction edges by internal photoemission were from 0.4 eV too low to 1.4 eV too high. These figures are from before hydrogen was tethered to the anions in the melt. The channel's gap, which the barrier for electrons subtracts, is unchecked, as are the density, the permittivity and the bonds.", "properties": {}}, "caveats": ["By our own rule, a cell is partly crystallised if its cations' strongest Bragg peak is over half a perfect crystal's. Glassy ones have 0.15 to 0.4 of it, and some lie between.", "The hybrid's gaps of these glasses can miss those of real films by about 2 eV either way. Silica's is 9.9 eV against a measured 8.9 (Afanas'ev and Stesmans, 2000)."], "quench_ps": 14.1, "partly_crystallised": false, "density_g_cm3": 4.575, "optical_permittivity_zz": 2.949, "gap_ev": {"r2scan": 4.485, "hse06": 5.525, "dielectric_dependent_pbe0": 7.186, "dielectric_dependent_pbe0_with_vibrations": null}, "cations": {"Al": {"anions_around": 4.429, "median_bond_angstrom": 1.789}, "Ta": {"anions_around": 5.417, "median_bond_angstrom": 1.944}}, "largest_force_left_ev_angstrom": 0.063, "structure_from_learned_potential": {"lattice_angstrom": [[11.421, 0.0, 0.0], [0.0, 11.421, 0.0], [0.0, 0.0, 11.421]], "sites_fractional": [["O", 0.1465, 0.6967, 0.2029], ["O", 0.7477, 0.1195, 0.8466], ["O", 0.5953, 0.6917, 0.9878], ["O", 0.2685, 0.4282, 0.4975], ["Al", 0.2453, 0.1737, 0.8382], ["Al", 0.2613, 0.9713, 0.3818], ["Al", 0.1898, 0.5133, 0.3852], ["Al", 0.9406, 0.706, 0.0225], ["O", 0.5137, 0.477, 0.3085], ["O", 0.7386, 0.791, 0.8083], ["O", 0.9577, 0.3561, 0.1406], ["Al", 0.1737, 0.8222, 0.6278], ["O", 0.3471, 0.2609, 0.9189], ["O", 0.0591, 0.0103, 0.1793], ["O", 0.1717, 0.3057, 0.8014], ["Ta", 0.169, 0.1045, 0.0963], ["Al", 0.5854, 0.3769, 0.2143], ["O", 0.8468, 0.954, 0.7326], ["O", 0.194, 0.2576, 0.1364], ["Al", 0.3981, 0.9739, 0.7724], ["O", 0.8451, 0.7121, 0.3601], ["Al", 0.7991, 0.5662, 0.3944], ["O", 0.516, 0.1056, 0.0102], ["Al", 0.3712, 0.4456, 0.6166], ["O", 0.0891, 0.3855, 0.3688], ["O", 0.0589, 0.4893, 0.6929], ["Al", 0.9572, 0.3531, 0.2944], ["O", 0.1652, 0.8478, 0.0187], ["O", 0.377, 0.9188, 0.9221], ["O", 0.8424, 0.9943, 0.2799], ["O", 0.4381, 0.4639, 0.9128], ["O", 0.0247, 0.7256, 0.6177], ["O", 0.1139, 0.2517, 0.5611], ["Al", 0.7416, 0.239, 0.9377], ["O", 0.6971, 0.8162, 0.2096], ["O", 0.2223, 0.8754, 0.2682], ["O", 0.2875, 0.4868, 0.7391], ["O", 0.9134, 0.199, 0.3165], ["O", 0.8529, 0.6179, 0.7578], ["Al", 0.909, 0.5149, 0.6583], ["Ta", 0.6976, 0.9649, 0.8325], ["Ta", 0.7601, 0.1482, 0.2354], ["O", 0.3127, 0.0445, 0.1296], ["Ta", 0.4733, 0.6004, 0.4041], ["O", 0.6212, 0.5452, 0.8205], ["O", 0.6919, 0.4373, 0.1197], ["O", 0.7696, 0.1803, 0.0807], ["O", 0.4152, 0.98, 0.3694], ["Ta", 0.6622, 0.7696, 0.5132], ["O", 0.4564, 0.3204, 0.1393], ["Ta", 0.0396, 0.303, 0.6934], ["Al", 0.2936, 0.4022, 0.8712], ["Ta", 0.1828, 0.566, 0.0991], ["O", 0.8056, 0.7801, 0.5845], ["O", 0.8479, 0.4638, 0.2967], ["O", 0.3113, 0.2591, 0.3465], ["O", 0.5171, 0.7528, 0.3648], ["Al", 0.9667, 0.7051, 0.4699], ["Al", 0.2009, 0.7472, 0.3564], ["O", 0.9579, 0.7819, 0.8915], ["Ta", 0.2706, 0.7775, 0.9149], ["Al", 0.4316, 0.9908, 0.0494], ["O", 0.2434, 0.4726, 0.2254], ["Al", 0.1983, 0.2908, 0.4402], ["O", 0.3132, 0.6319, 0.3677], ["O", 0.8928, 0.5651, 0.5152], ["O", 0.3127, 0.8559, 0.7141], ["Ta", 0.9901, 0.0338, 0.3734], ["O", 0.4436, 0.5771, 0.5663], ["O", 0.6817, 0.9237, 0.9875], ["O", 0.9967, 0.866, 0.3798], ["Al", 0.1729, 0.5867, 0.7142], ["Al", 0.3124, 0.3235, 0.2118], ["O", 0.5358, 0.7745, 0.6123], ["O", 0.0613, 0.9122, 0.6989], ["Al", 0.1038, 0.8501, 0.164], ["O", 0.8867, 0.3635, 0.666], ["O", 0.1624, 0.6907, 0.8291], ["O", 0.9473, 0.8034, 0.1422], ["Al", 0.3957, 0.7184, 0.6668], ["Al", 0.4977, 0.6057, 0.9088], ["Ta", 0.5487, 0.9191, 0.3017], ["Al", 0.9686, 0.0324, 0.6757], ["Al", 0.6245, 0.8124, 0.0748], ["Al", 0.8455, 0.8339, 0.2587], ["O", 0.9924, 0.1595, 0.7514], ["O", 0.4813, 0.3665, 0.6827], ["O", 0.3193, 0.0946, 0.7381], ["O", 0.6604, 0.9114, 0.4317], ["Al", 0.4784, 0.249, 0.9968], ["O", 0.4946, 0.8788, 0.1389], ["O", 0.8325, 0.3672, 0.9386], ["Al", 0.7311, 0.6451, 0.8652], ["O", 0.2054, 0.4607, 0.9798], ["O", 0.2201, 0.8569, 0.4819], ["O", 0.5524, 0.9736, 0.7614], ["O", 0.6218, 0.0543, 0.2479], ["Al", 0.5488, 0.4067, 0.8107], ["O", 0.0142, 0.573, 0.0626], ["O", 0.1548, 0.0978, 0.9368], ["O", 0.8134, 0.6186, 0.9993], ["O", 0.9438, 0.0553, 0.5248], ["Ta", 0.9105, 0.7912, 0.7372], ["O", 0.6574, 0.6057, 0.4526], ["O", 0.1512, 0.0811, 0.3888], ["Ta", 0.8481, 0.4562, 0.0718], ["O", 0.2492, 0.6788, 0.6177], ["O", 0.4106, 0.6928, 0.82], ["O", 0.6721, 0.2736, 0.2895], ["O", 0.6016, 0.3017, 0.9123], ["O", 0.3097, 0.6626, 0.0288], ["O", 0.0987, 0.6393, 0.4125]]}, "structure_after_r2scan": {"lattice_angstrom": [[10.985, 0.051, 0.131], [0.051, 11.687, 0.008], [0.131, 0.008, 11.533]], "sites_fractional": [["O", 0.1545, 0.6927, 0.2037], ["O", 0.7477, 0.1173, 0.8478], ["O", 0.5926, 0.6907, 0.9881], ["O", 0.2722, 0.4374, 0.4988], ["Al", 0.2364, 0.1765, 0.8429], ["Al", 0.2609, 0.9616, 0.3824], ["Al", 0.1881, 0.5192, 0.3851], ["Al", 0.9437, 0.7129, 0.022], ["O", 0.5229, 0.482, 0.3042], ["O", 0.731, 0.7943, 0.8043], ["O", 0.9574, 0.3816, 0.1513], ["Al", 0.1741, 0.8175, 0.6267], ["O", 0.344, 0.2615, 0.9167], ["O", 0.0599, 0.0027, 0.1797], ["O", 0.1636, 0.3072, 0.8035], ["Ta", 0.1652, 0.1072, 0.1025], ["Al", 0.5919, 0.3803, 0.2093], ["O", 0.8402, 0.9538, 0.7281], ["O", 0.1886, 0.256, 0.1481], ["Al", 0.3903, 0.9748, 0.7728], ["O", 0.8326, 0.7053, 0.3665], ["Al", 0.7989, 0.5572, 0.4084], ["O", 0.5153, 0.1079, 0.0039], ["Al", 0.3747, 0.4509, 0.6205], ["O", 0.0882, 0.3925, 0.3717], ["O", 0.0551, 0.4863, 0.696], ["Al", 0.9518, 0.3516, 0.3014], ["O", 0.1688, 0.8325, 0.0187], ["O", 0.379, 0.9184, 0.9204], ["O", 0.8393, 0.9954, 0.2727], ["O", 0.434, 0.4608, 0.9133], ["O", 0.0335, 0.7176, 0.6292], ["O", 0.1131, 0.2591, 0.5612], ["Al", 0.752, 0.2383, 0.9321], ["O", 0.7002, 0.8166, 0.2047], ["O", 0.2251, 0.8692, 0.2692], ["O", 0.2832, 0.4899, 0.7412], ["O", 0.9178, 0.1951, 0.3068], ["O", 0.8521, 0.6253, 0.7622], ["Al", 0.9013, 0.5158, 0.6672], ["Ta", 0.6918, 0.9687, 0.8313], ["Ta", 0.7598, 0.1453, 0.2245], ["O", 0.3128, 0.0428, 0.1268], ["Ta", 0.4804, 0.5984, 0.4054], ["O", 0.622, 0.5454, 0.8279], ["O", 0.7048, 0.4415, 0.1152], ["O", 0.7819, 0.1812, 0.0726], ["O", 0.4186, 0.9729, 0.3732], ["Ta", 0.6725, 0.7685, 0.5029], ["O", 0.4589, 0.3239, 0.1353], ["Ta", 0.0314, 0.3043, 0.6945], ["Al", 0.2873, 0.4015, 0.8699], ["Ta", 0.1944, 0.5686, 0.0967], ["O", 0.8225, 0.783, 0.5758], ["O", 0.828, 0.4362, 0.3373], ["O", 0.3147, 0.2666, 0.3486], ["O", 0.5275, 0.7473, 0.3635], ["Al", 0.9569, 0.7072, 0.4846], ["Al", 0.1997, 0.7445, 0.3557], ["O", 0.9538, 0.7936, 0.8947], ["Ta", 0.2755, 0.7753, 0.9039], ["Al", 0.437, 0.9897, 0.0449], ["O", 0.2483, 0.4753, 0.2242], ["Al", 0.2025, 0.3063, 0.4452], ["O", 0.3144, 0.6318, 0.3698], ["O", 0.8914, 0.5685, 0.5275], ["O", 0.3079, 0.8525, 0.7222], ["Ta", 0.9838, 0.0341, 0.3708], ["O", 0.4482, 0.578, 0.5687], ["O", 0.6706, 0.9201, 0.9835], ["O", 0.9809, 0.8659, 0.3767], ["Al", 0.1656, 0.5909, 0.7104], ["Al", 0.311, 0.3261, 0.2133], ["O", 0.5424, 0.7778, 0.6052], ["O", 0.0562, 0.9109, 0.6896], ["Al", 0.1093, 0.8466, 0.1638], ["O", 0.8729, 0.3679, 0.6738], ["O", 0.1605, 0.6866, 0.8315], ["O", 0.9498, 0.7999, 0.1462], ["Al", 0.4061, 0.7129, 0.6644], ["Al", 0.4843, 0.603, 0.9208], ["Ta", 0.5541, 0.9157, 0.2952], ["Al", 0.9639, 0.0331, 0.6695], ["Al", 0.6238, 0.8084, 0.0736], ["Al", 0.8493, 0.8325, 0.2676], ["O", 0.988, 0.1581, 0.7436], ["O", 0.4863, 0.3713, 0.6861], ["O", 0.3044, 0.091, 0.7427], ["O", 0.6716, 0.9069, 0.4207], ["Al", 0.4788, 0.2498, 0.9947], ["O", 0.49, 0.8765, 0.1379], ["O", 0.8522, 0.3601, 0.929], ["Al", 0.7227, 0.653, 0.8686], ["O", 0.2021, 0.4555, 0.9866], ["O", 0.2175, 0.8504, 0.4811], ["O", 0.5485, 0.9788, 0.7524], ["O", 0.6166, 0.0513, 0.2363], ["Al", 0.5533, 0.4105, 0.8134], ["O", 0.0215, 0.5824, 0.0551], ["O", 0.1445, 0.1047, 0.9457], ["O", 0.816, 0.6237, 0.9949], ["O", 0.9355, 0.0572, 0.522], ["Ta", 0.9096, 0.794, 0.7412], ["O", 0.6557, 0.6019, 0.4677], ["O", 0.1503, 0.0699, 0.3849], ["Ta", 0.8599, 0.4617, 0.0512], ["O", 0.2557, 0.6798, 0.6199], ["O", 0.4194, 0.6914, 0.8153], ["O", 0.6672, 0.267, 0.2772], ["O", 0.6079, 0.3048, 0.9122], ["O", 0.3296, 0.6549, 0.0151], ["O", 0.0915, 0.6432, 0.4141]]}, "notes_on_the_results": {"why_null": "Values of dielectric_dependent_pbe0_with_vibrations that aren't known to be sound are left out."}, "run_times": ["r²SCAN and HSE06 on the channel in our DFT code, 2 runs (3 to 12 atoms): 17 to 235 s each on 16 vCPUs (AMD EPYC, Intel Xeon).", "melt and quench of the film with PET-MAD, 16 runs (163 atoms): 2,739 to 3,248 s each on 4 vCPUs (AMD EPYC).", "relaxation of the sheet on the film with PET-MAD and D3, 16 runs (199 atoms): 315 to 907 s each on 4 vCPUs (AMD EPYC, Intel Xeon).", "r²SCAN+rVV10 relaxation of the stack in our DFT code, 16 runs (199 atoms): 102 to 354 s each on 16 vCPUs (AMD EPYC, Intel Xeon).", "melt, quench and vibrations of the glass with PET-MAD, on its energy's gradient, 6 runs (112 atoms): 3,404 to 3,529 s each on 4 vCPUs (AMD EPYC).", "r²SCAN relaxation of the glass in our DFT code, 6 runs (112 atoms): 133 to 341 s each on 16 vCPUs (AMD EPYC, Intel Xeon).", "levels of the glass in our DFT code, once with HSE06 and twice with dielectric-dependent PBE0, 6 runs (112 atoms): 190 to 817 s each on 16 vCPUs (AMD EPYC, Intel Xeon)."]}